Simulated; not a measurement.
{"formula": "C8H10Mn3N8O10", "space_group": "P2_1/c", "property": "magnetic ordering temperature, exchange couplings and magnons", "method": {"name": "r²SCAN+rVV10 fit to collinear orders' energies, with a classical Monte Carlo", "program": "The DFT code and UppASD 6.0.2", "known_error": "On insulators in our tests, it came within a quarter of the measured ordering temperature for 8 of 17, and was mostly too high."}, "notes": ["These values belong to the calculated collinear order, which may well not be the real one, and another order would have others.", "The couplings are from the energies of collinear orders, with the relaxed crystal held. 20 runs were made, in cells of up to 156 atoms. The k-meshes have 8 to 12 points.", "The model leaves out anisotropy, which can hold a collinear order against a small gain.", "The Curie–Weiss temperature is much rougher than an ordering temperature, and can have the wrong sign where couplings compete.", "A coupling's neighbours are the number of such pairs that an atom of its first site has, on average.", "With the same couplings, quantum spins S would have mean-field and Curie–Weiss temperatures (S + 1)/S times as large as these classical ones.", "For Cr, Mn, Fe and Ni, r²SCAN's couplings are about 1.2 to 2.2 times too strong (judging by Alaei et al., arXiv:2504.15764). Classical spins order too low, which partly hides that in the temperature.", "An element's sites are numbered as they come in the structure.", "The remaining notes are on the crystal's structure and ground state.", "Without a U, the gap in r²SCAN+rVV10 of a compound with moments on an open d shell can be several times too narrow.", "r²SCAN+rVV10 can choose the wrong magnetic order, or give one to a crystal that really has none."], "caution": "Some of these results are doubtful; see the notes after them.", "values": {"neel_temperature_K": null, "mean_field_temperature_K": null, "curie_weiss_temperature_K": -24, "model_keeps_the_order": false, "magnon_bandwidth_meV": null, "mean_spins_with_what_they_induce_μB": {"Mn1": 5.0, "Mn2": 5.0}, "chief_couplings": [{"pair": "Mn2–Mn2", "distance_Å": 3.49, "neighbours": 1, "spins": "parallel", "J_meV": 3.05}, {"pair": "Mn2–Mn2", "distance_Å": 5.57, "neighbours": 1, "spins": "parallel", "J_meV": -0.18}, {"pair": "Mn2–Mn2", "distance_Å": 5.62, "neighbours": 2, "spins": "opposed", "J_meV": -0.99}, {"pair": "Mn2–Mn2", "distance_Å": 5.73, "neighbours": 2, "spins": "opposed", "J_meV": 0.05}, {"pair": "Mn2–Mn2", "distance_Å": 5.93, "neighbours": 2, "spins": "opposed", "J_meV": -1.2}, {"pair": "Mn2–Mn2", "distance_Å": 6.93, "neighbours": 2, "spins": "parallel", "J_meV": -0.02}, {"pair": "Mn1–Mn2", "distance_Å": 5.56, "neighbours": 2, "spins": "opposed", "J_meV": -0.05}, {"pair": "Mn1–Mn2", "distance_Å": 5.9, "neighbours": 2, "spins": "opposed", "J_meV": -2.25}, {"pair": "Mn1–Mn2", "distance_Å": 6.5, "neighbours": 2, "spins": "parallel", "J_meV": -0.02}, {"pair": "Mn1–Mn2", "distance_Å": 6.59, "neighbours": 2, "spins": "parallel", "J_meV": -1.55}, {"pair": "Mn1–Mn1", "distance_Å": 6.93, "neighbours": 2, "spins": "parallel", "J_meV": 0.02}]}, "structure": {"cell": {"a": 11.999, "b": 9.378, "c": 6.931, "beta": 97.44}, "sites": [["Mn", "2a", 0, 0, 0], ["Mn", "4e", 0.3829, 0.0068, 0.6257], ["C", "4e", 0.222, 0.0472, 0.2427], ["C", "4e", 0.2313, 0.6027, 0.6786], ["C", "4e", 0.3083, 0.7138, 0.7194], ["C", "4e", 0.4214, 0.7292, 0.8272], ["O", "4e", 0.1384, 0.1172, 0.1679], ["O", "4e", 0.2956, 0.0975, 0.3737], ["O", "4e", 0.3548, 0.1286, 0.8725], ["O", "4e", 0.4679, 0.6214, 0.9143], ["O", "4e", 0.4671, 0.6494, 0.3302], ["N", "4e", 0.0573, 0.0773, 0.7249], ["N", "4e", 0.1407, 0.6601, 0.5705], ["N", "4e", 0.1582, 0.7021, 0.0475], ["N", "4e", 0.2593, 0.6679, 0.1361], ["H", "4e", -0.0102, 0.1062, 0.6275], ["H", "4e", 0.1004, 0.0019, 0.6597], ["H", "4e", 0.1065, 0.1662, 0.7432], ["H", "4e", 0.3254, 0.2272, 0.8648], ["H", "4e", 0.4157, 0.1299, 0.9821]], "relaxed_in": "r²SCAN+rVV10", "starting_structure": "a measured one from the Crystallography Open Database"}, "ground_state": {"method": "r²SCAN+rVV10", "program": "dft", "energy_above_hull_meV_per_atom": 143, "magnetic_order": "antiferromagnetic", "kind_of_order_is_decided_in_this_method": false}, "notes_on_the_results": {"notes": ["They are fitted to E = −Σ J e·e over pairs of unit vectors, so a positive J favours parallel spins. There are 12 couplings, out to 6.9 Å, which take in those of longer bonds. Of the couplings, 1 is too small to tell from none, and taken as none. The fit misses the energies by 0.01 meV per spin, where those energies span 5.9 meV per spin.", "All of one atom's couplings add up to: Mn1 +1.48, Mn2 +7.86 meV. In such a sum each counts as positive where it favours this order. In the model, parallel spins lie 5.9 meV per spin above this order, with the structure held.", "Cooled in UppASD, the model ends in a spiral or canted state, 0.27 meV per spin below this order. That gain is 8.7% of the cooled state's energy. In that state the Mn2–Mn2 pairs at 5.93 Å that are opposed in this order have a mean cosine of −0.46, and the Mn1–Mn2 pairs at 6.59 Å that are parallel in this order have a mean cosine of −0.26.", "In a classical Monte Carlo (UppASD) the cooled state orders at 8.3 K, against 28 K in mean field. Since that state isn't the collinear order that was calculated, neither of its temperatures is given as a value.", "The remaining notes are on the crystal's structure and ground state.", "Its volume ends 8% smaller than in the measured structure from which it began.", "The magnetic order is undecided, since the lowest states are too close to rank with confidence.", "The gap depends on the order: in r²SCAN+rVV10 and on the same k-points, another state, with a net moment of 5.0 μB per formula unit, has a gap that is 0.06 eV narrower."]}, "run_times": {"this_property": ["r²SCAN+rVV10 single point, 20 runs (spin-polarised): from 15 s (78 atoms, 12 k-points) to 63 s (156 atoms, 8 k-points) on 16 vCPUs (AMD EPYC), summing to 11 min.", "UppASD, classical Heisenberg Monte Carlo temperature scan with the model's ground state (6 spins and 38 couplings per cell, supercells of some thousands of spins): 41 s on 16 vCPUs (AMD EPYC).", "Together these used 3.1 vCPU-hours."]}}